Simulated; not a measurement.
{"material": "Ir(111) on TaN-ended TaN(10−11) (tungsten carbide structure)", "family": "metal films on ceramics with which they would react", "design": {"metal": "Ir(111)", "substrate": "theta-TaN(10-11):TaN"}, "interface": "Ir(111) on TaN-ended TaN(10−11) (tungsten carbide structure)", "metal_structure": "fcc", "model": "A clean film on a clean face, at 0 K. It is strained to a common cell with at least six of its atoms to a layer, and never to a smaller one or a multiple of that, even where the two lattices match, so it usually meets the face at many different sites. The work of adhesion is the work to part them, or twice the metal's surface energy if that is less. The contact angle follows from it by the Young–Dupré equation.", "method": "r²SCAN+rVV10 with PAW at 450 eV, in the DFT code. The learned potential PET-MAD searched for the face's reconstruction and the film's placing, and DFT relaxed the lowest that it found, with the ceramic's lower half held and the film's outer layers rigid. There is no dipole correction. Each material's crystal and surface energy, and an insulator's band edges, were calculated once beforehand, and aren't among this design's timed runs.", "check_against_measurements": {"summary": "This method failed its check. On 45 pairs that would react, changes in the work of adhesion were 1.3 J/m² from those of liquid drops, mostly read at second hand, where 0.45 was allowed and predicting none gives 0.94. Under half of the large changes had the right sign. The drops' works were divided by 0.78, for temperature. A real drop lies on the products of its reaction, while this film lies on the unreacted crystal. The angle was not scored, and the height and any barrier are unchecked.", "properties": {}}, "warnings": ["This face's ending names its highest atoms, or an ionic crystal's highest cation, which needn't make up its whole outer plane."], "work_of_adhesion_J_per_m2": 3.86, "work_to_part_J_per_m2": 3.86, "work_to_part_before_sides_relax_J_per_m2": 4.54, "work_to_part_by_PET_MAD_J_per_m2": 3.11, "given_back_as_sides_relax_J_per_m2": {"film": 0.42, "ceramic": 0.25}, "contact_angle_degrees": 71, "metal_surface_energy_J_per_m2": 2.91, "ceramic_surface_energy_mean_of_both_faces_J_per_m2": 3.71, "first_layer_above_highest_ceramic_atom_angstrom": 2.14, "first_layer_to_nearest_ceramic_atom": {"Ir–N": {"least_angstrom": 2.13, "mean_angstrom": 2.56, "film_atoms": 14, "film_atoms_near_the_least": 7, "near_means_within_angstrom": 0.35}, "Ir–Ta": {"least_angstrom": 2.53, "mean_angstrom": 2.71, "film_atoms": 14, "film_atoms_near_the_least": 13, "near_means_within_angstrom": 0.35}}, "in_the_top_angstrom_of_a_cell_of_the_bare_face": "1 N and 1 Ta", "area_angstrom2": 90.0, "film_principal_strains": [0.0293, -0.0193], "angle_as_laid_between_film_shortest_in_plane_bond_and_face_shortest_repeat_degrees": 23.6, "k_mesh": [3, 3, 1], "crystals": ["TaN is indexed in P-6m2, with a = 2.930 Å, c = 2.880 Å, as DFT relaxed it. It started from the Crystallography Open Database's entry 1538016, which PET-MAD relaxed first."], "structure_relaxed_by_PET_MAD": {"cell_angstrom": [[5.083, 8.212, 0.0], [-9.261, 2.737, 0.0], [0.0, 0.0, 27.664]], "elements": ["N", "N", "N", "N", "N", "N", "N", "N", "Ta", "Ta", "Ta", "Ta", "Ta", "Ta", "Ta", "Ta", "N", "N", "N", "N", "N", "N", "N", "N", "Ta", "Ta", "Ta", "Ta", "Ta", "Ta", "Ta", "Ta", "N", "N", "N", "N", "N", "N", "N", "N", "Ta", "Ta", "Ta", "Ta", "Ta", "Ta", "Ta", "Ta", "N", "N", "N", "N", "N", "N", "N", "N", "Ta", "Ta", "Ta", "Ta", "Ta", "Ta", "Ta", "Ta", "N", "N", "N", "N", "N", "N", "N", "N", "Ta", "Ta", "Ta", "Ta", "Ta", "Ta", "Ta", "Ta", "Ir", "Ir", "Ir", "Ir", "Ir", "Ir", "Ir", "Ir", "Ir", "Ir", "Ir", "Ir", "Ir", "Ir", "Ir", "Ir", "Ir", "Ir", "Ir", "Ir", "Ir", "Ir", "Ir", "Ir", "Ir", "Ir", "Ir", "Ir", "Ir", "Ir", "Ir", "Ir", "Ir", "Ir", "Ir", "Ir", "Ir", "Ir", "Ir", "Ir", "Ir", "Ir", "Ir", "Ir", "Ir", "Ir", "Ir", "Ir", "Ir", "Ir", "Ir", "Ir", "Ir", "Ir", "Ir", "Ir"], "positions_angstrom": [[-5.214, 5.914, 13.292], [-1.03, 5.832, 13.268], [-8.296, 3.131, 13.301], [-4.142, 3.088, 13.289], [-0.104, 3.104, 13.296], [-2.134, 8.537, 13.264], [2.001, 8.604, 13.153], [2.991, 5.9, 13.276], [-3.029, 6.639, 13.196], [1.074, 6.734, 13.141], [-6.138, 3.932, 13.238], [-2.027, 3.948, 13.175], [2.097, 3.965, 13.184], [0.031, 9.402, 13.209], [-1.009, 1.194, 13.165], [-4.099, 9.389, 13.178], [-4.099, 7.841, 11.503], [0.017, 7.848, 11.494], [-7.163, 5.122, 11.535], [-3.045, 5.109, 11.516], [1.06, 5.106, 11.5], [-6.116, 2.367, 11.522], [-2.015, 2.375, 11.491], [4.129, 7.847, 11.495], [-5.086, 5.901, 11.199], [-0.964, 5.892, 11.183], [-8.148, 3.163, 11.203], [-4.053, 3.164, 11.197], [0.052, 3.162, 11.199], [-2.027, 8.626, 11.188], [2.086, 8.642, 11.128], [3.128, 5.902, 11.178], [-6.099, 7.078, 9.591], [-1.992, 7.076, 9.587], [0.103, 1.608, 9.597], [-5.058, 4.342, 9.592], [-0.944, 4.34, 9.591], [-3.034, 9.82, 9.592], [-4.02, 1.616, 9.58], [2.119, 7.072, 9.576], [-4.038, 7.867, 9.279], [0.07, 7.867, 9.279], [-7.102, 5.13, 9.279], [-2.993, 5.13, 9.279], [1.115, 5.13, 9.279], [-6.057, 2.392, 9.279], [-1.948, 2.392, 9.279], [4.179, 7.867, 9.279], [-3.987, 6.318, 7.664], [0.121, 6.318, 7.664], [-7.051, 3.58, 7.664], [-2.942, 3.58, 7.664], [1.166, 3.58, 7.664], [-0.923, 9.055, 7.664], [-1.898, 0.843, 7.664], [-5.032, 9.055, 7.664], [-6.052, 7.097, 7.373], [-1.943, 7.097, 7.373], [0.146, 1.623, 7.373], [-5.007, 4.36, 7.373], [-0.899, 4.36, 7.373], [-2.988, 9.835, 7.373], [-3.962, 1.623, 7.373], [2.165, 7.097, 7.373], [-5.966, 5.562, 5.837], [-1.858, 5.562, 5.837], [-9.03, 2.825, 5.837], [-4.921, 2.825, 5.837], [-0.813, 2.825, 5.837], [-2.902, 8.299, 5.837], [1.206, 8.299, 5.837], [2.251, 5.562, 5.837], [-3.967, 6.325, 5.5], [0.141, 6.325, 5.5], [-7.031, 3.588, 5.5], [-2.922, 3.588, 5.5], [1.186, 3.588, 5.5], [-0.903, 9.062, 5.5], [-1.878, 0.85, 5.5], [-5.012, 9.062, 5.5], [-10.423, 12.839, 15.557], [-9.662, 15.363, 15.713], [-13.979, 9.645, 15.28], [-8.604, 10.828, 15.562], [-7.75, 13.438, 15.305], [-6.989, 15.952, 15.559], [-11.262, 10.318, 15.572], [-5.796, 11.376, 15.596], [-4.979, 13.944, 15.413], [-9.376, 8.317, 15.258], [-13.168, 12.195, 15.703], [-12.361, 14.702, 15.378], [-2.31, 14.491, 15.673], [-6.62, 8.882, 15.413], [-11.642, 11.794, 17.818], [-10.873, 14.328, 17.801], [-10.072, 16.873, 17.824], [-9.741, 9.817, 17.759], [-8.932, 12.384, 17.774], [-8.119, 14.913, 17.799], [-12.442, 9.264, 17.764], [-7.048, 10.39, 17.761], [-6.257, 12.968, 17.666], [-5.444, 15.488, 17.753], [-14.383, 11.164, 17.778], [-4.337, 11.006, 17.795], [-3.537, 13.517, 17.781], [-7.86, 7.882, 17.699], [-12.84, 10.747, 19.95], [-12.049, 13.289, 19.95], [-11.258, 15.83, 19.95], [-10.92, 8.792, 19.95], [-10.129, 11.334, 19.95], [-9.338, 13.875, 19.95], [-8.548, 16.417, 19.95], [-8.209, 9.378, 19.95], [-7.418, 11.92, 19.95], [-6.628, 14.462, 19.95], [-6.289, 7.423, 19.95], [-5.498, 9.965, 19.95], [-4.708, 12.507, 19.95], [-3.917, 15.048, 19.95], [-10.505, 12.833, 22.164], [-9.715, 15.374, 22.164], [-14.007, 9.704, 22.164], [-8.585, 10.877, 22.164], [-7.795, 13.419, 22.164], [-7.004, 15.961, 22.164], [-11.296, 10.291, 22.164], [-5.875, 11.464, 22.164], [-5.084, 14.006, 22.164], [-9.376, 8.336, 22.164], [-13.216, 12.246, 22.164], [-12.425, 14.788, 22.164], [-2.373, 14.592, 22.164], [-6.665, 8.922, 22.164]]}, "structure_relaxed_by_DFT": {"cell_angstrom": [[5.083, 8.212, 0.0], [-9.261, 2.737, 0.0], [0.0, 0.0, 27.664]], "elements": ["N", "N", "N", "N", "N", "N", "N", "N", "Ta", "Ta", "Ta", "Ta", "Ta", "Ta", "Ta", "Ta", "N", "N", "N", "N", "N", "N", "N", "N", "Ta", "Ta", "Ta", "Ta", "Ta", "Ta", "Ta", "Ta", "N", "N", "N", "N", "N", "N", "N", "N", "Ta", "Ta", "Ta", "Ta", "Ta", "Ta", "Ta", "Ta", "N", "N", "N", "N", "N", "N", "N", "N", "Ta", "Ta", "Ta", "Ta", "Ta", "Ta", "Ta", "Ta", "N", "N", "N", "N", "N", "N", "N", "N", "Ta", "Ta", "Ta", "Ta", "Ta", "Ta", "Ta", "Ta", "Ir", "Ir", "Ir", "Ir", "Ir", "Ir", "Ir", "Ir", "Ir", "Ir", "Ir", "Ir", "Ir", "Ir", "Ir", "Ir", "Ir", "Ir", "Ir", "Ir", "Ir", "Ir", "Ir", "Ir", "Ir", "Ir", "Ir", "Ir", "Ir", "Ir", "Ir", "Ir", "Ir", "Ir", "Ir", "Ir", "Ir", "Ir", "Ir", "Ir", "Ir", "Ir", "Ir", "Ir", "Ir", "Ir", "Ir", "Ir", "Ir", "Ir", "Ir", "Ir", "Ir", "Ir", "Ir", "Ir"], "positions_angstrom": [[-5.249, 5.902, 13.308], [-1.032, 5.811, 13.264], [-8.341, 3.108, 13.307], [-4.181, 3.073, 13.288], [-0.146, 3.086, 13.301], [-2.181, 8.506, 13.301], [2.004, 8.595, 13.141], [2.974, 5.892, 13.278], [-3.024, 6.617, 13.157], [1.098, 6.756, 13.098], [-6.146, 3.913, 13.211], [-2.02, 3.963, 13.136], [2.101, 3.991, 13.128], [0.034, 9.411, 13.174], [-0.998, 1.2, 13.125], [-4.107, 9.372, 13.134], [-4.088, 7.83, 11.508], [0.02, 7.847, 11.493], [-7.157, 5.129, 11.556], [-3.045, 5.103, 11.511], [1.064, 5.112, 11.501], [-6.116, 2.363, 11.536], [-2.018, 2.377, 11.491], [4.137, 7.851, 11.5], [-5.093, 5.897, 11.2], [-0.956, 5.897, 11.172], [-8.153, 3.16, 11.201], [-4.053, 3.164, 11.19], [0.056, 3.16, 11.196], [-2.026, 8.616, 11.2], [2.085, 8.648, 11.126], [3.134, 5.907, 11.169], [-6.093, 7.078, 9.594], [-1.99, 7.081, 9.591], [0.107, 1.61, 9.6], [-5.055, 4.346, 9.599], [-0.939, 4.342, 9.592], [-3.029, 9.817, 9.6], [-4.017, 1.621, 9.58], [2.124, 7.075, 9.575], [-4.038, 7.867, 9.279], [0.07, 7.867, 9.279], [-7.102, 5.13, 9.279], [-2.993, 5.13, 9.279], [1.115, 5.13, 9.279], [-6.057, 2.392, 9.279], [-1.948, 2.392, 9.279], [4.179, 7.867, 9.279], [-3.987, 6.318, 7.664], [0.121, 6.318, 7.664], [-7.051, 3.58, 7.664], [-2.942, 3.58, 7.664], [1.166, 3.58, 7.664], [-0.923, 9.055, 7.664], [-1.898, 0.843, 7.664], [-5.032, 9.055, 7.664], [-6.052, 7.097, 7.373], [-1.943, 7.097, 7.373], [0.146, 1.623, 7.373], [-5.007, 4.36, 7.373], [-0.899, 4.36, 7.373], [-2.988, 9.835, 7.373], [-3.962, 1.623, 7.373], [2.165, 7.097, 7.373], [-5.966, 5.562, 5.837], [-1.858, 5.562, 5.837], [-9.03, 2.825, 5.837], [-4.921, 2.825, 5.837], [-0.813, 2.825, 5.837], [-2.902, 8.299, 5.837], [1.206, 8.299, 5.837], [2.251, 5.562, 5.837], [-3.967, 6.325, 5.5], [0.141, 6.325, 5.5], [-7.031, 3.588, 5.5], [-2.922, 3.588, 5.5], [1.186, 3.588, 5.5], [-0.903, 9.062, 5.5], [-1.878, 0.85, 5.5], [-5.012, 9.062, 5.5], [-10.397, 12.849, 15.511], [-9.645, 15.352, 15.655], [-13.97, 9.627, 15.24], [-8.589, 10.809, 15.519], [-7.758, 13.438, 15.246], [-6.975, 15.941, 15.518], [-11.246, 10.334, 15.455], [-5.78, 11.333, 15.543], [-4.964, 13.929, 15.349], [-9.388, 8.312, 15.22], [-13.173, 12.18, 15.66], [-12.353, 14.66, 15.367], [-2.308, 14.463, 15.598], [-6.611, 8.856, 15.389], [-11.623, 11.773, 17.746], [-10.866, 14.315, 17.728], [-10.076, 16.86, 17.762], [-9.744, 9.806, 17.682], [-8.931, 12.359, 17.708], [-8.102, 14.89, 17.739], [-12.446, 9.249, 17.679], [-7.035, 10.376, 17.699], [-6.246, 12.944, 17.601], [-5.442, 15.466, 17.688], [-14.375, 11.148, 17.714], [-4.33, 10.987, 17.739], [-3.53, 13.497, 17.715], [-7.85, 7.857, 17.632], [-12.84, 10.729, 19.881], [-12.049, 13.27, 19.881], [-11.259, 15.812, 19.881], [-10.92, 8.774, 19.881], [-10.129, 11.315, 19.881], [-9.339, 13.857, 19.881], [-8.548, 16.399, 19.881], [-8.209, 9.36, 19.881], [-7.418, 11.902, 19.881], [-6.628, 14.444, 19.881], [-6.289, 7.405, 19.881], [-5.498, 9.947, 19.881], [-4.708, 12.488, 19.881], [-3.917, 15.03, 19.881], [-10.506, 12.814, 22.094], [-9.715, 15.356, 22.094], [-14.007, 9.686, 22.094], [-8.586, 10.859, 22.094], [-7.795, 13.401, 22.094], [-7.004, 15.942, 22.094], [-11.296, 10.272, 22.094], [-5.875, 11.446, 22.094], [-5.084, 13.987, 22.094], [-9.376, 8.317, 22.094], [-13.216, 12.228, 22.094], [-12.426, 14.769, 22.094], [-2.374, 14.574, 22.094], [-6.666, 8.904, 22.094]]}, "notes_on_the_results": {"warnings": ["By PET-MAD's energies of known phases, these two would react, by 0.18 eV an atom. This is their contact before any new phase has grown."]}, "run_times": ["search of a film's placings with PET-MAD (136 atoms): 149 s on 16 vCPUs (AMD EPYC).", "r²SCAN+rVV10 relaxation of a slab, 5 runs (56 to 136 atoms): 67 to 1,179 s each on 16 vCPUs (AMD EPYC, Intel Xeon)."]}